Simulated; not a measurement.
{"what": "The passage of one Ta atom through monolayer 1T-TiS₂ with one S vacancy in the upper face.", "series": ["Metals through monolayer 1T-TiS₂ with one S vacancy in the upper face (the metal changes)", "Ta through openings in monolayer 1T-TiS₂ (the opening changes)", "Ta through sheets with one chalcogen vacancy in the upper face (the sheet changes)"], "method": "Plane-wave PAW DFT in our DFT code, with a smooth cutoff about 360 eV, Gaussian smearing of 0.05 eV, a dipole correction and a search for lower electronic states at each minimum and top. Structures, and every value that names no other method, are from r²SCAN+rVV10 on a shifted 2×2 k-mesh, at its own lattice constant. The values of HSE06+rVV10, rev-vdW-DF2, RPBE are single points at those structures, and not their own minima or saddles. HSE06's rVV10 has our DFT code's own fitted damping. RPBE has no dispersion. Each value under energies includes the change that r²SCAN+rVV10 gave on a shifted 4×4 k-mesh. The periodic cell is neutral, with one guest, and the sheet free-standing, with no substrate, metal film or field. Energies are static, with no zero-point or thermal terms, and with collinear spin and no spin–orbit coupling.", "search": "The learned potential PET-MAD-S 1.6 proposed the structures: it dropped the atom on up to ten spots of each face (or of one, where they're alike) and put it at 16 random places in the sheet, all within 2.6 Å of the defect's middle, and relaxed 9 ways through, of which 1 had its minima relaxed in DFT. The minima and tops given here were then relaxed in r²SCAN+rVV10, with every atom free and the cell fixed, the tops by a climbing elastic band. The atom was also dropped into the widest channel in r²SCAN+rVV10 itself. The path is the lowest over all those hops, which may be joined through copies by symmetry. Hops that looked far lower than the highest weren't climbed. No path was tried on which the atom stays behind in place of one of the sheet's, so a lower route may exist.", "lab_check": "The barriers are unchecked, as we found no measured one for a metal's passage through a known opening. Against related measurements, mostly on supported sheets or bulk crystals, r²SCAN+rVV10 missed two of our marks. Taking a top under the free atom's energy plus 0.3 eV as passable, it gave 4 of 5 reported outcomes (3 of them inferred with DFT's help), but not the only one that was blocked, Au at bilayer silica. For K on graphene it gave a binding 46% (0.46 eV) stronger, and a height just over 7% lower, than those on graphite, against marks of 25% and 7%. It met our marks on 6 bond lengths in graphene's holes (1.2% off on average; 4 are EXAFS fits of N-doped carbon powders) and on adatoms' sites and magnetism (5 of 6 right, but not Co's site).", "known_errors": "The search can miss a lower path or minimum. A second one, with other random starts and twice the effort, moved 5 of 58 random cases' barriers by over 0.1 eV: one down by 0.4 eV (53%), and four up by 8 to 14%. Another learned potential led DFT to a barrier over 0.1 eV lower in 2 of 27 (by 4 to 5%), and to such a deeper minimum in 1 of 28 (by 7% of its binding). Cells about twice as large moved 10 barriers by 0.05 eV on average (1.5% of their mean, but 45% of the smallest), and their binding energies by up to 7%, though the cases that depend most on the k-mesh weren't among them. In 4 cases VASP, on the same structures, differed by up to 0.02 eV in the barrier (at most 8%) and up to 0.13 eV in the binding energy (29% of that one).", "definitions": "A minimum counts if the guest has pulled none of the sheet's atoms from its place and lies within 3.4 Å of the defect's axis, or else only where no other was found. A landing is the lowest such one that an atom dropped from that side relaxed into, which can lie within the sheet, or at which the proposed paths stopped at over 1.9 Å from the middle on that side, if the way from there has the same top. A barrier is the path's top over that landing, so it leaves out the energy to get away again afterwards. The binding energy is the free atom's and the empty sheet's, less that of the deepest minimum that counts, which needn't lie on the path. A height is over the sheet's middle plane, as that lies about the atom. The solid metal is bcc Ta.", "doubts": ["Some of these results are doubtful; see the notes after them."], "empty_sheet": {"cell": "Ti16S31", "unstrained_lattice_constant_A": 3.411, "faces_are_alike": false, "widest_straight_channel_radius_to_the_nuclei_A": 1.9, "cell_moment_muB": {"r²SCAN+rVV10": 1.98, "HSE06+rVV10": 2.0, "rev-vdW-DF2": 1.12, "RPBE": 1.4}, "work_function_of_the_upper_face_eV": 5.68, "about": "This is the lowest form that was found from starts near the plain cut. One whose atoms have hopped to other sites could be lower.", "largest_move_as_the_opening_relaxed_A": 0.4}, "free_atom_moment_muB": {"r²SCAN+rVV10": 3.0, "HSE06+rVV10": 3.0, "rev-vdW-DF2": 3.0, "RPBE": 3.0}, "outcome": "A trap lies on the path, out of which the atom has to climb about 1.8 eV in r²SCAN+rVV10, more than the barrier from above. On the way from below the atom meets a trap, out of which it has to climb about 1.3 eV in r²SCAN+rVV10, more than the barrier from that side. In r²SCAN+rVV10 the cell's moment is 1 μB at the upper landing and 3 at the top, so the barrier assumes that the spin changes freely on the way.", "energies": {"barrier_from_above_eV": {"r²SCAN+rVV10": 1.3, "HSE06+rVV10": 1.1, "rev-vdW-DF2": 1.35, "RPBE": 1.32}, "barrier_from_below_eV": {"r²SCAN+rVV10": 1.01, "HSE06+rVV10": 0.65, "rev-vdW-DF2": 1.03, "RPBE": 0.98}, "binding_energy_eV": {"r²SCAN+rVV10": 6.94, "HSE06+rVV10": 6.77, "rev-vdW-DF2": 7.0, "RPBE": 6.35}, "top_over_the_free_atom_eV": {"r²SCAN+rVV10": -5.17, "HSE06+rVV10": -5.14, "rev-vdW-DF2": -5.38, "RPBE": -4.6}, "top_over_the_deepest_minimum_eV": {"r²SCAN+rVV10": 1.77, "HSE06+rVV10": 1.63, "rev-vdW-DF2": 1.63, "RPBE": 1.74}, "deepest_minimum_over_the_solid_metal_eV": {"r²SCAN+rVV10": 1.37}, "top_over_the_solid_metal_eV": {"r²SCAN+rVV10": 3.14}, "deepest_minimum_over_an_adatom_on_the_perfect_sheet_eV": {"r²SCAN+rVV10": -0.43, "HSE06+rVV10": -0.64, "rev-vdW-DF2": -0.27, "RPBE": -0.4}, "top_over_an_adatom_on_the_perfect_sheet_eV": {"r²SCAN+rVV10": 1.34, "HSE06+rVV10": 0.99, "rev-vdW-DF2": 1.36, "RPBE": 1.34}}, "agreement": {"barrier_from_above": "The 4 functionals span 0.25 eV (19% of r²SCAN+rVV10's value), and agree on the sign.", "binding_energy": "The 4 functionals span 0.65 eV (9% of r²SCAN+rVV10's value), and agree on the sign.", "top_over_the_free_atom": "The 4 functionals span 0.78 eV (15% of r²SCAN+rVV10's value), and agree on the sign."}, "landing_from_above": {"height_A": 2.23, "nearest_neighbours_A": {"S": [2.27, 2.28, 2.28], "Ti": [2.8, 2.9, 2.9]}, "guest_hirshfeld_moment_muB": 0.0, "guest_bader_charge_e": 1.25, "sheet_bonds_opened": ["S–Ti from 2.42 to 5.80 Å", "S–Ti from 2.44 to 4.34 Å"], "sheet_bonds_made": ["S–Ti from 5.64 to 2.59 Å", "S–Ti from 4.37 to 2.54 Å"], "largest_move_of_a_sheet_atom_A": 3.24, "cell_moment_muB": {"r²SCAN+rVV10": 1.0, "HSE06+rVV10": 1.0, "rev-vdW-DF2": 0.84, "RPBE": 0.94}, "work_function_of_the_upper_face_eV": 4.91}, "landing_from_below": {"height_A": -1.97, "nearest_neighbours_A": {"S": [2.28, 2.28, 2.28], "Ti": [2.82, 2.83, 2.83]}, "guest_hirshfeld_moment_muB": 0.02, "guest_bader_charge_e": 1.05, "largest_move_of_a_sheet_atom_A": 0.43, "cell_moment_muB": {"r²SCAN+rVV10": 0.89, "HSE06+rVV10": 1.0, "rev-vdW-DF2": 0.0, "RPBE": 0.0}, "about_the_moments": "On the finer k-mesh r²SCAN+rVV10 gives the cell 0.46 μB, so these moments, and the splitting of any levels, come partly from the coarser one.", "work_function_of_the_upper_face_eV": 5.63}, "deepest_minimum": {"height_A": 1.3, "nearest_neighbours_A": {"S": [2.27, 2.29, 2.36, 2.39], "Ti": [2.64, 3.12, 3.23]}, "guest_hirshfeld_moment_muB": 0.09, "guest_bader_charge_e": 1.7, "sheet_bonds_opened": ["S–Ti from 2.36 to 4.10 Å", "S–Ti from 2.42 to 4.23 Å"], "largest_move_of_a_sheet_atom_A": 3.45, "cell_moment_muB": {"r²SCAN+rVV10": 5.0, "HSE06+rVV10": 5.0, "rev-vdW-DF2": 2.24, "RPBE": 2.76}, "work_function_of_the_upper_face_eV": 5.42}, "top_of_the_path": {"height_A": -1.29, "nearest_neighbours_A": {"S": [2.24, 2.38, 2.42, 2.84], "Ti": [2.67, 2.88, 3.42]}, "guest_hirshfeld_moment_muB": 0.01, "guest_bader_charge_e": 1.35, "sheet_bonds_opened": ["S–Ti from 2.39 to 4.43 Å", "S–Ti from 2.40 to 3.26 Å", "S–Ti from 2.42 to 3.16 Å"], "largest_move_of_a_sheet_atom_A": 1.33, "cell_moment_muB": {"r²SCAN+rVV10": 3.0, "HSE06+rVV10": 3.0, "rev-vdW-DF2": 0.71, "RPBE": 2.74}, "work_function_of_the_upper_face_eV": 5.53, "energy_of_bending_the_sheet_alone_eV": 4.63}, "path": {"about": "From above to below, in r²SCAN+rVV10, without the finer mesh. Energies count from the landing from above, and the images' include the smearing's entropy.", "steps": [{"minimum_eV": 0.0, "height_A": 2.23, "nearest_neighbours_A": {"S": [2.27, 2.28, 2.28], "Ti": [2.8, 2.9, 2.9]}}, {"hop": "climbed", "top_eV": 0.78, "images_height_A": [2.23, 1.68, 1.26, 1.25, 1.27, 1.28], "images_eV": [0.0, 0.77, 0.32, 0.27, 0.05, -0.05], "images_cell_moment_muB": [1.0, 3.0, 3.0, 3.0, 3.0, 4.0]}, {"minimum_eV": -0.05, "height_A": 1.28, "nearest_neighbours_A": {"S": [2.24, 2.38, 2.46, 2.54], "Ti": [2.74, 2.93, 3.15]}}, {"hop": "climbed", "top_eV": 0.66, "images_height_A": [1.28, 1.23, 1.03, 0.85, 1.11, 1.2, 1.3], "images_eV": [-0.05, 0.22, 0.66, 0.41, 0.31, -0.1, -0.48], "images_cell_moment_muB": [4.0, 5.0, 3.0, 3.0, 4.0, 5.0, 5.0]}, {"minimum_eV": -0.47, "height_A": 1.3, "nearest_neighbours_A": {"S": [2.27, 2.29, 2.36, 2.39], "Ti": [2.64, 3.12, 3.23]}}, {"hop": "climbed", "top_eV": 1.09, "images_height_A": [1.3, 1.21, 1.11, 0.93, 0.76, 0.44, 0.36, -0.15, -0.27], "images_eV": [-0.48, -0.14, 0.23, 0.48, 0.69, 0.83, 1.08, 0.42, 0.29], "images_cell_moment_muB": [5.0, 5.0, 5.0, 5.0, 5.0, 5.0, 5.0, 3.0, 3.0]}, {"minimum_eV": 0.29, "height_A": -0.27, "nearest_neighbours_A": {"S": [2.19, 2.47, 2.5, 2.52, 2.58], "Ti": [2.79, 2.8, 2.99]}}, {"hop": "climbed", "top_eV": 0.75, "images_height_A": [-0.27, -0.26, -0.58, -1.01, -1.51, -1.69, -2.22], "images_eV": [0.29, 0.31, 0.75, 0.73, 0.44, 0.02, -0.08], "images_cell_moment_muB": [3.0, 3.0, 1.0, 1.0, 1.0, 3.0, 3.0]}, {"minimum_eV": -0.08, "height_A": -2.22, "nearest_neighbours_A": {"S": [2.15, 2.31, 2.35, 2.36], "Ti": [2.99, 3.29, 3.29]}}, {"hop": "climbed", "top_eV": 1.31, "images_height_A": [-2.22, -1.66, -1.18, -1.15, -1.04, -1.29, -1.69, -1.85, -1.97], "images_eV": [-0.08, 0.06, 0.38, 0.61, 0.5, 1.31, 0.73, 0.48, 0.28], "images_cell_moment_muB": [3.0, 2.9, 1.0, 3.0, 3.0, 3.0, 3.0, 1.0, 0.8], "its_dips_relaxed": [{"minimum_eV": 0.42, "height_A": -1.06, "nearest_neighbours_A": {"S": [2.3, 2.34, 2.35, 2.43, 2.49], "Ti": [2.8, 3.09, 3.26]}}]}, {"minimum_eV": 0.28, "height_A": -1.97, "nearest_neighbours_A": {"S": [2.28, 2.28, 2.28], "Ti": [2.82, 2.83, 2.83]}}], "crosses_this_far_from_the_axis_A": 1.1}, "structures": {"about": "Cartesian positions in Å, from r²SCAN+rVV10, of the guest and of 24 of the sheet's atoms about its way.", "cell": [[13.645, 0.0, 0.0], [-6.822, 11.817, 0.0], [0.0, 0.0, 17.0]], "empty": ["Ti -1.99 1.11 -0.25", "S -1.68 -0.97 -1.39", "Ti -3.43 4.00 0.07", "S -1.72 2.87 1.35", "S -3.55 2.06 -1.51", "Ti -0.02 -2.27 -0.25", "S 1.62 -2.92 1.35", "S 0.01 -4.10 -1.51", "Ti 2.00 1.15 -0.21", "S 3.35 0.04 1.37", "S 1.65 -0.95 -1.35", "Ti 0.01 3.92 -0.02", "S 1.71 2.89 1.37", "S 0.00 1.90 -1.35", "S -1.72 4.93 -1.38", "Ti 3.41 -1.94 -0.01", "S 3.56 2.05 -1.51", "Ti -5.21 0.97 0.05", "S -3.34 0.03 1.36", "S -5.14 -0.99 -1.39", "Ti -1.76 -4.99 0.05", "Ti -3.42 -1.97 0.00", "S -1.64 -2.91 1.36", "S -3.42 -3.96 -1.38"], "landing_from_above": ["Ta -1.67 -1.05 2.28", "Ti -1.74 0.91 0.15", "S -1.78 -0.99 -1.45", "Ti -3.33 3.79 0.04", "S -1.67 2.92 1.49", "S -3.36 1.89 -1.37", "Ti -0.28 -1.86 -0.01", "S 0.22 0.00 1.56", "S 0.06 -3.91 -1.29", "Ti 1.86 0.98 -0.12", "S 3.47 -0.11 1.32", "S 1.67 -1.12 -1.28", "Ti 0.04 3.87 -0.02", "S 1.77 2.90 1.39", "S -0.01 1.88 -1.33", "S -1.67 4.85 -1.39", "Ti 3.70 -1.85 -0.26", "S 3.46 1.93 -1.47", "Ti -5.05 0.91 0.03", "S -3.55 0.04 1.61", "S -5.06 -1.05 -1.37", "Ti -1.66 -5.11 -0.11", "Ti -3.40 -1.96 0.15", "S -1.63 -3.21 1.56", "S -3.38 -3.95 -1.33"], "landing_from_below": ["Ta 0.00 0.00 -2.12", "Ti -1.85 1.09 -0.26", "S -1.92 -1.11 -1.61", "Ti -3.42 3.99 0.06", "S -1.68 2.85 1.34", "S -3.50 2.02 -1.51", "Ti -0.01 -2.13 -0.27", "S 1.61 -2.88 1.34", "S 0.00 -4.04 -1.51", "Ti 1.84 1.09 -0.26", "S 3.29 0.04 1.32", "S 1.92 -1.11 -1.61", "Ti 0.00 3.98 0.02", "S 1.69 2.85 1.34", "S 0.00 2.23 -1.62", "S -1.73 4.99 -1.37", "Ti 3.48 -2.03 0.06", "S 3.50 2.02 -1.51", "Ti -5.15 0.97 0.07", "S -3.30 0.04 1.33", "S -5.18 -1.00 -1.35", "Ti -1.74 -4.95 0.06", "Ti -3.46 -2.02 0.05", "S -1.62 -2.88 1.34", "S -3.45 -3.98 -1.35"], "deepest_minimum": ["Ta -0.53 -1.65 1.11", "Ti -2.00 1.01 0.40", "S -1.50 -1.02 -0.98", "Ti -3.39 3.95 -0.06", "S -1.68 3.10 1.43", "S -3.28 1.88 -1.33", "Ti 0.57 -2.29 -1.20", "S 1.51 -2.82 0.93", "S -0.12 -4.33 -1.89", "Ti 2.04 1.00 0.12", "S 3.54 -0.04 1.41", "S 1.92 -0.53 -1.74", "Ti -0.04 4.36 0.16", "S 1.64 3.02 1.30", "S 0.06 0.46 1.78", "S -1.65 4.93 -1.45", "Ti 3.56 -1.82 -0.28", "S 3.45 2.04 -1.42", "Ti -5.18 1.02 0.04", "S -3.55 -0.01 1.66", "S -5.03 -0.95 -1.38", "Ti -1.76 -5.07 -0.13", "Ti -3.58 -2.05 0.12", "S -2.04 -3.19 1.83", "S -3.39 -3.84 -1.41"], "top_of_the_path": ["Ta -1.10 0.04 -1.36", "Ti -1.92 1.63 0.62", "S -2.24 -1.57 -2.44", "Ti -3.43 4.14 0.11", "S -1.70 3.46 1.93", "S -3.18 1.97 -1.31", "Ti -0.02 -2.36 -0.19", "S 1.63 -2.87 1.31", "S 0.01 -4.15 -1.56", "Ti 1.94 1.19 -0.02", "S 3.35 -0.01 1.38", "S 1.19 -0.73 -1.51", "Ti 0.01 4.10 0.40", "S 1.78 2.93 1.57", "S -0.11 2.16 -0.94", "S -1.64 4.96 -1.24", "Ti 3.58 -2.03 0.08", "S 3.46 2.02 -1.43", "Ti -5.14 0.98 -0.06", "S -3.10 -0.25 0.99", "S -5.21 -0.96 -1.56", "Ti -1.73 -5.10 -0.05", "Ti -3.46 -2.23 -0.38", "S -1.77 -3.00 1.17", "S -3.45 -4.24 -1.54"]}, "notes_on_the_results": {"doubts": ["At the landing from above the guest has pulled one of the sheet's atoms from its place, so the opening has changed."]}, "run_times": ["relaxation with r²SCAN+rVV10 in our DFT code (3 atoms): 6 s on 8 vCPUs (AMD EPYC).", "starting structures, relaxed by the learned potential PET-MAD-S 1.6 (47 atoms): 35 s on 4 vCPUs (AMD EPYC).", "r²SCAN+rVV10 relaxations in our DFT code, with searches for lower electronic states, 26 runs (47 to 48 atoms): 149 to 1,778 s each on 16 vCPUs (AMD EPYC, AMD EPYC 9755, Intel Xeon).", "a search for resting places and paths, by the learned potential PET-MAD-S 1.6 (48 atoms): 906 s on 8 vCPUs (Intel Xeon).", "r²SCAN+rVV10 climbing elastic band in our DFT code, with a search for lower electronic states at its top, 5 runs (48 atoms): 955 to 2,179 s each on 16 vCPUs (AMD EPYC, Intel Xeon).", "single points in our DFT code, with searches for lower electronic states, by r²SCAN+rVV10, rev-vdW-DF2, RPBE, 6 runs (1 to 48 atoms): 34 to 1,444 s each on 16 vCPUs (AMD EPYC, Intel Xeon).", "HSE06+rVV10 single point in our DFT code, started from r²SCAN+rVV10's, with searches for lower electronic states, 4 runs (48 atoms): 58 to 84 s each on one H100.", "single points in our DFT code, with searches for lower electronic states, by r²SCAN+rVV10 (47 atoms): 600 s on 16 vCPUs (Intel Xeon).", "HSE06+rVV10 single point in our DFT code, started from r²SCAN+rVV10's, with searches for lower electronic states, 2 runs (1 to 47 atoms): 14 to 37 s each on one H200.", "r²SCAN+rVV10 relaxation of the solid metal in our DFT code (1 atoms): 15 s on 8 vCPUs (AMD EPYC)."]}